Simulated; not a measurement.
{"formula": "KNb3O6(TeO3)2", "space_group": "Pbcm", "property": "refractive index and optical absorption", "method": {"name": "r²SCAN by independent particles, moved to HSE06's gap, without excitons, local fields, phonons or spin–orbit coupling", "program": "dft", "known_error": "In our tests on 54 crystals with direct gaps over 1.2 eV, it missed the refractive index measured below the gap by 3% on average, while Abbe numbers were about a quarter too high, and absorption near the edge was often only half the measured."}, "notes": ["If p, d or f levels of Te form a band edge, spin–orbit coupling mixes them, which can brighten a weak or forbidden transition, though not one that parity forbids, and can shrink the spread between polarisations.", "The onsets share the error of HSE06's gap. In our tests on 25 oxides of early transition metals to which it gave 2 to 4 eV, HSE06 missed the measured gap, mostly an edge of absorption, by 0.4 eV on average, and was usually too wide.", "Coordinates of k are in the reciprocal axes of the conventional cell.", "The remaining notes are on the crystal's structure and ground state.", "The gap in r²SCAN is typically 20 to 30% too narrow, by our tests."], "structure": {"cell": {"a": 4.019, "b": 14.945, "c": 17.484}, "sites": [["K", "4d", 0.233, 0.0719, 0.25], ["Nb", "4d", 0.2351, 0.7937, 0.25], ["Nb", "8e", 0.2328, 0.6501, 0.0697], ["Te", "8e", 0.3846, 0.0865, 0.5974], ["O", "4c", 0.7063, 0.25, 0], ["O", "4d", 0.2145, 0.3006, 0.25], ["O", "8e", 0.2142, 0.1458, 0.0679], ["O", "8e", 0.2839, 0.5664, 0.5232], ["O", "8e", 0.2902, 0.7075, 0.1682], ["O", "8e", 0.2898, 0.6035, 0.6736], ["O", "8e", 0.2999, 0.531, 0.1298]], "relaxed_in": "r²SCAN", "starting_structure": "a calculated one from the Materials Project"}, "values": {"refractive_index_at_long_wavelengths": 2.09, "electronic_permittivity": 4.38, "refractive_index_at_589_nm": 2.16, "refractive_index_at_589_nm_by_polarisation": {"along a": 2.17, "along b": 2.09, "along c": 2.21}, "birefringence_at_long_wavelengths": 0.104, "birefringence_at_589_nm": 0.118, "abbe_number": 23, "onset_of_direct_absorption_at_1_per_μm_eV": 4.2, "onset_above_band_gap_eV": 0.33, "onset_of_direct_absorption_at_10_per_μm_eV": 4.72, "direct_absorption_at_589_nm_per_μm": 0, "efficiency_of_an_ideal_solar_cell_0.5_μm_thick_by_direct_absorption_percent": 0.0}, "ground_state": {"method": "r²SCAN", "program": "dft", "energy_above_hull_meV_per_atom": 0, "magnetic_order": "none"}, "notes_on_the_results": {"notes": ["Every transition is moved up by 0.91 eV, which makes the least direct gap 3.95 eV, as in HSE06. The band gap in HSE06 is 3.87 eV, and without phonons nothing is absorbed between the two.", "The transition across r²SCAN's least direct gap, at the zone-boundary point k = (0.5, 0, 0), is forbidden or nearly so: its Kane energy 2|p|²/m is under 0.01 eV. The first transition at that point whose mean Kane energy is 1 eV or more lies 0.84 eV higher.", "Some polarisation reaches 1 per μm at 4.05 eV, and at 4.32 eV all of them do, a spread of 0.26 eV. By axis, it is first reached at 4.05 eV along a, 4.17 eV along b and 4.21 eV along c.", "Up to 11 eV, the mean ε₂, smoothed by 0.1 eV, has peaks of 8.0 at 6.6 eV and 4.1 at 9.1 eV."]}, "run_times": {"this_property": ["HSE06 single point with band energies (72 atoms, 6 k-points, bands at 8 k-points): 97 s on 32 vCPUs (Intel Xeon).", "r²SCAN single point with independent-particle optics (72 atoms, 16 k-points, 4-point k-mesh for the optics, 584 bands, k·p interpolation between the k-points): 5.1 min on 16 vCPUs (Intel Xeon).", "r²SCAN single point with independent-particle optics (72 atoms, 16 k-points, 1 k-point for the optics, 173 empty bands): 1.8 min on 16 vCPUs (Intel Xeon).", "Together these used 2.7 vCPU-hours."]}}